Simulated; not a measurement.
{"formula": "Pt3B", "space_group": "P6_322", "property": "optical response and colour of a metal", "method": {"name": "r²SCAN", "program": "dft", "known_error": "In our tests on 21 metals, its reflectance near 633 nm missed the measured one by 4 percentage points in the median, but by 19 to 28 in copper, TiN and AuAl₂, and in an earlier test by 38 in VN."}, "notes": ["The spectrum is that of independent particles, without local fields or spin–orbit coupling. The free electrons' damping isn't calculated, but taken as 0.1 eV. The transitions between bands are smeared by 0.1 eV, and their lifetimes, which would smooth peaks and dips, are left out.", "A reflectance is a flat surface's at normal incidence, and the colour is that of its mirror reflection in daylight. They and ε are means over polarisations. The film is free-standing and has that mean ε, and the sunlight is AM1.5G. The sphere is far smaller than the wavelength, and a value for a range is a mean over photon energy.", "The lowest plasmon is taken as the first energy at which ε₁ rises through zero with an ε₂ under 2, or under 5 if that zero is sharp. The strongest peak of energy loss can lie far higher. Over 8 eV ε₁ often grazes zero, so the plasmon can be many eV wide, and another zero could have counted. Its energy hasn't been tested against measurement."], "values": {"unscreened_plasma_energy_of_free_electrons_eV": 5.46, "least_unscreened_plasma_energy_over_polarisations_eV": 5.03, "polarisation_of_plasmon_and_onset": "along c", "lowest_plasmon_eV": 22.02, "interband_onset_eV": null, "reflectance_percent": {"450 nm": 51, "550 nm": 57, "633 nm": 58, "650 nm": 59}, "permittivity_at_633_nm": {"ε1": -5.3, "ε2": 18}, "interband_ε2": {"0.5 eV": 63, "0.75 eV": 74, "1 eV": 39, "1.25 eV": 28, "1.5 eV": 24, "2 eV": 17, "3 eV": 9.7, "5 eV": 9.4}, "plasmonic_quality_−ε1/ε2_at_633_nm": 0.3, "colour_CIELAB": {"L*": 80, "a*": -1, "b*": 6, "C*": 6}, "sunlight_absorbed_by_an_opaque_piece_percent": 36, "daylight_through_a_10_nm_film_percent": 26, "width_of_hyperbolic_range_eV": 0.0, "absorption_of_a_small_sphere_in_water_um2_per_um3": {"400 to 700 nm": 19, "700 to 1350 nm": 4.7}, "mean_interband_ε2_from_800_to_2500_nm": 47}, "structure": {"cell": {"a": 5.078, "c": 4.889}, "sites": [["Pt", "6g", 0.3177, 0, 0], ["B", "2c", "1/3", "2/3", 0.25]], "relaxed_in": "r²SCAN", "starting_structure": "a calculated one from the Alexandria database"}, "ground_state": {"method": "r²SCAN", "program": "dft", "energy_above_hull_meV_per_atom": 51, "magnetic_order": "none"}, "notes_on_the_results": {"notes": ["The free electrons' plasma energy is 5.46 eV (5.0 across c and 6.2 along c). The plasmon is given for light polarised along c, where the crystal conducts best. That polarisation's ε₁ first rises through zero at 3.62 eV, but with an ε₂ of 7.0 that is too damped to count as a plasmon. The lowest zero that is sharp, or has little loss, is the plasmon at 22.02 eV.", "Up to 8 eV, the mean ε₂ of the transitions between bands has a local peak of 91 at 0.6 eV. For light polarised along c, the ε₂ of the transitions between bands is already over 1 at 0.3 eV, the lowest energy that is looked at, so no onset is given. A clear window, in which it stays under 1 just above the plasmon, is looked for only where the plasmon lies under 5 eV.", "The absorption of a small sphere of it in water has no strong, clear peak between 0.5 and 5 eV, but rises to 39 μm² per μm³ by 5 eV. The sphere's plasmon needs ε₁ near −3.5 and a small ε₂.", "From 3.07 eV to 3.62 eV, ε₁ is negative for one polarisation and positive for another, and that is the widest of several such stretches. But to count as hyperbolic it has to be larger in size than ε₂ in both, and no such range is 0.05 eV wide. Within that stretch it comes nearest at 3.42 eV, where ε is 1.2 + 9.1i across c and −0.97 + 7.2i along c.", "The remaining notes are on the crystal's structure and ground state.", "The crystal lies 51 meV per atom above another structure of this formula, one built by analogy with a form of Be₃B, in space group P222_1."]}, "run_times": {"this_property": ["r²SCAN single point with independent-particle optics (8 atoms, 9×9×9 k-mesh, 65 empty bands, k·p interpolation between the k-points): 14 min on 4 vCPUs (AMD EPYC)."]}}